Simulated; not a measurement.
{"formula": "Nb4Sn3", "space_group": "I4/mmm", "property": "relaxed structure and formation energy", "method": {"name": "r²SCAN", "program": "dft", "known_error": "On alloys and other crystals with few anions or none in our tests, it missed measured formation enthalpies by 0.05 eV per atom and volumes by 1.5% on average. Its competing phases and elements may have used any of our builds. Put on one zero, their energies agreed within 0.13 meV per atom in nine of ten, but about one magnetic run in fifty ended in another state."}, "notes": ["A learned potential took the relaxation's first steps, and DFT finished it. No distortion of lower symmetry was looked for, except any that an order of spins or orbitals brings, so the crystal may be unstable against one.", "The values with spin–orbit coupling rest on a further run, with no atom moved. All the others leave it out.", "The hull is built from a list of measured and predicted phases of these elements, in the same method. Most of those were relaxed by a learned potential and then loosely by DFT, which in a few left the potential's cell as it was.", "In our tests the cohesive energies of 22 transition metals missed by 0.4 eV per atom on average, and a compound carries its elements' errors in proportion.", "The states at the Fermi level are averaged over about 0.1 eV.", "A label such as Nb1 counts that element's sites, in the structure's order.", "The formation energy is relative to bcc Nb and grey Sn.", "Our list of phases has no other structure of this formula, so none was compared.", "r²SCAN puts grey tin, the reference for Sn, about 0.1 eV per atom too far below white tin, the metal (against the real difference in Mehl et al., arXiv:2010.07168). So a metal's formation energy can be about 0.1 eV too high for each Sn atom, as our fit to measured intermetallics also finds, with a wide scatter. That changes its energy above the hull only where elemental Sn is a competing phase."], "structure": {"cell": {"a": 3.606, "c": 21.122}, "sites": [["Nb", "4e", 0, 0, 0.1397], ["Nb", "4e", 0, 0, 0.4287], ["Sn", "2a", 0, 0, 0], ["Sn", "4e", 0, 0, 0.2905]], "relaxed_in": "r²SCAN", "before_relaxation": {"source": "a calculated one from the Alexandria database", "space_group": "I4/mmm", "cell": {"a": 3.61, "c": 21.37}, "sites": [["Nb", "4e", 0, 0, 0.1385], ["Nb", "4e", 0, 0, 0.429], ["Sn", "2a", 0, 0, 0], ["Sn", "4e", 0, 0, 0.2912]]}}, "values": {"formation_energy_eV_per_atom": -0.146, "energy_above_hull_meV_per_atom": 42, "cohesive_energy_eV_per_atom": 5.22, "band_gap_eV": 0.0, "states_at_fermi_level_per_eV_per_atom": 0.67, "unenhanced_sommerfeld_coefficient_mJ_per_K2_per_mol_of_atoms": 1.57, "density_g_per_cm3": 8.8, "volume_Å3_per_atom": 19.62, "magnetic_order": "none", "formation_energy_with_spin_orbit_eV_per_atom": -0.146, "band_gap_with_spin_orbit_eV": 0.0, "states_at_fermi_level_with_spin_orbit_per_eV_per_atom": 0.67, "dimensions_of_bonding": 3, "is_polar": false, "nearest_neighbours_Å": {"Nb–Sn": 2.92, "Nb–Nb": 2.93}, "neighbours": {"Nb1": "4 Nb at 2.93 Å and 6 Sn (4 at 2.94, 1 at 2.95 and 1 at 3.19 Å)", "Nb2": "5 Sn (1 at 2.92 and 4 at 2.96 Å) and 5 Nb (4 at 2.93 and 1 at 3.01 Å)", "Sn1": "10 Nb (2 at 2.95 and 8 at 2.96 Å)", "Sn2": "6 Nb (1 at 2.92, 4 at 2.94 and 1 at 3.19 Å) and 4 Sn at 3.07 Å"}, "lowest_mixture_of_other_formulas": [{"formula": "Nb6Sn5", "space_group": "Immm", "share_of_atoms": 0.873, "formation_energy_eV_per_atom": -0.183, "structure_is_from": "the Materials Project"}, {"formula": "Nb3Sn", "space_group": "Pm-3n", "share_of_atoms": 0.127, "formation_energy_eV_per_atom": -0.226, "structure_is_from": "the Materials Project"}], "energy_above_that_mixture_meV_per_atom": 42}, "notes_on_the_results": {"notes": ["The relaxed crystal is itself among the listed phases, one from Alexandria.", "No lower state came from starting with parallel or opposed spins."]}, "run_times": {"relaxation_and_ground_state": ["The learned potential PET-MAD, first guess at the structure, which DFT may not use (7 atoms): 15 s on 4 vCPUs (AMD EPYC).", "r²SCAN single point, 11 runs: from 7 s (7 atoms, 256 k-points, spin-polarised, light settings) to 14 s (14 atoms, 128 k-points, spin-polarised, light settings) on 4 vCPUs, summing to 1.9 min.", "r²SCAN relaxation (7 atoms, 288 k-points, 5 steps): 14 s on 4 vCPUs (Intel Xeon 6975P-C).", "r²SCAN single point with band energies (7 atoms, 324 k-points, bands at 157 k-points): 21 s on 4 vCPUs (Intel Xeon 6975P-C).", "r²SCAN single point with density of states (7 atoms, 144 k-points, 1,152-point k-mesh for the density of states): 26 s on 4 vCPUs (Intel Xeon Platinum 8175M).", "r²SCAN+SOC single point with density of states (7 atoms, 144 k-points, 1,152-point k-mesh for the density of states): 26 s on 4 vCPUs (Intel Xeon 6975P-C).", "Together these used 14 vCPU-minutes."]}}